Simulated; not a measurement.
{"formula": "KSrCuBr5", "space_group": "C2/c", "property": "Bader charges", "method": {"name": "r²SCAN+U+rVV10 (U = 3 eV on Cu), with Bader's analysis of the density", "program": "our DFT code", "known_error": "In our tests on over 100 crystals, our DFT code's and VASP's mean charges of an element differed by 0.01 e in the median, and by about 0.3 e at most, in perchlorates, where our DFT code's match a calculation with all the electrons."}, "notes": ["Sites are numbered by element in the order of the structure's list, and are given only where an element's atoms differ by 0.05 e or more.", "A Bader charge is not an oxidation state: in a salt it's usually smaller, and in an alloy it also counts how the atoms share the space.", "Our own script averages the atoms' charges, and gives any maximum of the density on a bond between two like atoms of a non-metal or metalloid to those atoms.", "The remaining notes are on the crystal's structure and ground state.", "In our tests on five chlorides and bromides, the gap in r²SCAN with a U was up to 1.5 eV too narrow.", "r²SCAN+U+rVV10 can choose the wrong magnetic order, or give one to a crystal that really has none."], "structure": {"cell": {"a": 8.942, "b": 13.066, "c": 10.473, "beta": 114.54}, "sites": [["K", "4e", 0, 0.3426, 0.25], ["Sr", "4a", 0, 0, 0], ["Cu", "4e", 0, 0.6737, 0.25], ["Br", "4e", 0, 0.1, 0.25], ["Br", "8f", 0.1002, 0.2148, 0.6209], ["Br", "8f", 0.1435, 0.4439, 0.9353]], "relaxed_in": "r²SCAN+U+rVV10 (U = 3 eV on Cu)", "starting_structure": "a calculated one from the Alexandria database"}, "values": {"mean_charges_e": {"K": 0.87, "Sr": 1.59, "Cu": 0.84, "Br": -0.66}, "charges_of_unlike_sites_e": {"Br1": -0.79, "Br2": -0.64, "Br3": -0.61}, "mean_basin_volumes_Å3": {"K": 23.8, "Sr": 19.4, "Cu": 14.9, "Br": 43.1}}, "ground_state": {"method": "r²SCAN+U+rVV10", "program": "our DFT code", "energy_above_hull_meV_per_atom": 103, "magnetic_order": "antiferromagnetic"}, "run_times": {"this_property": ["Our DFT code, r²SCAN+U+rVV10 single point with Bader charges (16 atoms, 84 k-points, spin-polarised): 2.0 min on 16 vCPUs (Intel Xeon)."]}}